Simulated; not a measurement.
{"formula": "Li2TlInTe4", "space_group": "I-4", "property": "band gap", "method": {"name": "HSE06, without phonons or spin–orbit coupling, but for the values that name the coupling", "program": "dft", "known_error": "In our tests on 56 compounds of Tl, Pb or Bi, HSE06 without spin–orbit coupling missed the measured gap by 0.5 eV on average, and was usually too wide."}, "notes": ["The change that spin–orbit coupling makes to the gap is from HSE06 made self-consistent with it.", "In our tests on 16 gaps under 4 eV, HSE06 with the coupling was 0.2 eV narrower than measured on average, and it can be 1 eV narrower in an ionic crystal.", "Coordinates of k are in the reciprocal axes of the conventional cell."], "structure": {"cell": {"a": 6.456, "c": 12.732}, "sites": [["Li", "2a", 0, 0, 0], ["Li", "2c", 0, 0.5, 0.25], ["Tl", "2b", 0, 0, 0.5], ["In", "2d", 0, 0.5, 0.75], ["Te", "8g", 0.2376, 0.2451, 0.1272]], "relaxed_in": "r²SCAN+rVV10", "starting_structure": "a calculated one from the Open Quantum Materials Database"}, "values": {"band_gap_eV": 1.66, "gap_type": "indirect", "valence_top_at": "Γ", "conduction_bottom_at": "zone-boundary point k = (0.5, 0.5, 0)", "least_direct_gap_eV": 1.71, "least_direct_gap_at": "Γ", "band_gap_with_spin_orbit_eV": 1.39, "gap_type_with_spin_orbit": "indirect, but nearly direct", "least_direct_gap_with_spin_orbit_eV": 1.41}, "ground_state": {"method": "r²SCAN+rVV10", "program": "dft", "energy_above_hull_meV_per_atom": 49, "band_gap_eV": 1.24, "band_gap_with_spin_orbit_eV": 1.01, "magnetic_order": "none"}, "run_times": {"this_property": ["HSE06 single point with band energies (8 atoms, 75 k-points, bands at 3 k-points): 28 s on 16 vCPUs (Intel Xeon).", "HSE06 single point (8 atoms, 16 k-points): 4 s on 16 vCPUs (AMD EPYC).", "HSE06+SOC single point (8 atoms, 16 k-points): 39 s on 16 vCPUs (AMD EPYC).", "Together these used 19 vCPU-minutes."]}}